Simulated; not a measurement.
{"formula": "CaPdIn4", "space_group": "Cmcm", "property": "relaxed structure and formation energy", "method": {"name": "r²SCAN", "program": "dft", "known_error": "On alloys and other crystals with few anions or none in our tests, it missed measured formation enthalpies by 0.05 eV per atom and volumes by 1.5% on average."}, "notes": ["A learned potential took the relaxation's first steps, and DFT finished it. No distortion of lower symmetry was looked for, except any that an order of spins or orbitals brings, so the crystal may be unstable against one.", "The hull is built from a list of measured and predicted phases of these elements, in the same method. Most of those were relaxed by a learned potential and then loosely by DFT, which in a few left the potential's cell as it was.", "In our tests the cohesive energies of 22 transition metals missed by 0.4 eV per atom on average, and a compound carries its elements' errors in proportion.", "The states at the Fermi level are averaged over about 0.1 eV.", "A label such as In1 counts that element's sites, in the structure's order.", "Our list of phases has no other structure of this formula, so none was compared."], "structure": {"cell": {"a": 4.475, "b": 16.714, "c": 7.578}, "sites": [["Ca", "4c", 0, 0.3725, 0.25], ["Pd", "4c", 0, 0.7267, 0.25], ["In", "4a", 0, 0, 0], ["In", "4c", 0, 0.5656, 0.25], ["In", "8f", 0, 0.1828, 0.0494]], "relaxed_in": "r²SCAN", "before_relaxation": {"source": "a calculated one from the Materials Project", "space_group": "Cmcm", "cell": {"a": 4.505, "b": 16.755, "c": 7.546}, "sites": [["Ca", "4c", 0, 0.3724, 0.25], ["Pd", "4c", 0, 0.7263, 0.25], ["In", "4a", 0, 0, 0], ["In", "4c", 0, 0.5658, 0.25], ["In", "8f", 0, 0.1831, 0.0494]]}}, "values": {"formation_energy_eV_per_atom": -0.532, "energy_above_hull_meV_per_atom": 11, "cohesive_energy_eV_per_atom": 3.16, "band_gap_eV": 0.0, "states_at_fermi_level_per_eV_per_atom": 0.32, "unenhanced_sommerfeld_coefficient_mJ_per_K2_per_mol_of_atoms": 0.75, "density_g_per_cm3": 7.1, "volume_Å3_per_atom": 23.62, "magnetic_order": "none", "dimensions_of_bonding": 3, "is_polar": false, "nearest_neighbours_Å": {"Pd–In": 2.69, "In–In": 3.04, "Ca–In": 3.23}, "neighbours": {"Ca": "13 In at 3.23 to 3.93 Å and 2 Pd at 3.31 Å", "Pd": "7 In (1 at 2.69, 2 at 2.73 and 4 at 2.80 Å) and 2 Ca at 3.31 Å", "In1": "6 In (2 at 3.08 and 4 at 3.13 Å) and 4 Ca at 3.62 Å", "In2": "1 Pd at 2.69 Å, 8 In (4 at 3.13 and 4 at 3.34 Å) and 3 Ca (1 at 3.23 and 2 at 3.93 Å)", "In3": "3 Pd (1 at 2.73 and 2 at 2.80 Å), 6 In at 3.04 to 3.34 Å and 3 Ca (2 at 3.32 and 1 at 3.52 Å)"}, "lowest_mixture_of_other_formulas": [{"formula": "CaIn2", "space_group": "P6_3/mmc", "share_of_atoms": 0.5, "formation_energy_eV_per_atom": -0.594, "structure_is_from": "the Materials Project"}, {"formula": "Pd3In7", "space_group": "Im-3m", "share_of_atoms": 0.333, "formation_energy_eV_per_atom": -0.458, "structure_is_from": "the Materials Project"}, {"formula": "Pd2In3", "space_group": "P-3m1", "share_of_atoms": 0.167, "formation_energy_eV_per_atom": -0.556, "structure_is_from": "the Materials Project"}], "energy_above_that_mixture_meV_per_atom": 11}, "notes_on_the_results": {"notes": ["The formation energy is relative to fcc Ca, fcc Pd (ferromagnetic in r²SCAN, unlike the real metal; the moments lower it by about 10 meV per atom) and tetragonal In.", "The relaxed crystal is itself among the listed phases, one from the Materials Project, and the Materials Project or the COD lists a sample in its space group.", "No moments survive from a start with parallel spins."]}, "run_times": {"relaxation_and_ground_state": ["r²SCAN single point, 2 runs (12 atoms): 13 s (144 k-points, light settings) and 39 s (45 k-points, spin-polarised) on 4 vCPUs (AMD EPYC).", "r²SCAN single point, 2 runs (12 atoms): 18 s (360 k-points) and 20 s (144 k-points, spin-polarised, light settings) on 16 vCPUs (AMD EPYC).", "r²SCAN relaxation (12 atoms, 160 k-points, 5 steps): 35 s on 16 vCPUs (AMD EPYC).", "r²SCAN single point with band energies (12 atoms, 162 k-points, bands at 152 k-points): 21 s on 16 vCPUs (AMD EPYC).", "Together these used 29 vCPU-minutes."]}}